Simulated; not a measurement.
{"formula": "PuCCl", "space_group": "C2/m", "property": "magnetic ground state among collinear orders", "method": {"name": "r²SCAN+rVV10", "program": "dft", "known_error": "On compounds of Ce, Yb and the actinides in our tests, it told rightly whether a magnet has a net moment or is an antiferromagnet in 29 of 41, and gave moments to 30 of 43 that have no magnetic order."}, "notes": ["The moments are spins alone, and a site's is that within a sphere whose radius is about 0.4 of its atom's shortest bond.", "The values with spin–orbit coupling rest on a further run, with no atom moved and the spins started along c. All the others leave it out. A small change in an actinide's spin doesn't show that the coupling matters little.", "A partly filled 5f shell has several states in r²SCAN, and a calculation can end in one that is up to 0.1 eV per atom above the lowest, with another gap and another ranking of the magnetic orders. In our tests, r²SCAN's volumes for metals with moments on plutonium ran from 6% too small to 10% too large.", "The moments on plutonium are the spins alone, without the orbital moment, which opposes the spin and is usually as large or larger. The real moments on plutonium, and their order, may be quite different, and in many such metals they vanish. With five 5f electrons plutonium's real moment is about 1 μB at most, and with six it is zero, so a larger spin here doesn't mean a larger real moment.", "The fillings of the 5f orbitals in these states weren't compared, so some of the difference between them may not be a coupling of the spins.", "DFT can miss strong correlation in the 5f bands of plutonium, so the real states at the Fermi level may be quite different.", "The ground state's two gaps alone don't show whether spin–orbit coupling has inverted the bands.", "Without a U, r²SCAN+rVV10 can turn an insulating oxide or halide with moments into a metal.", "r²SCAN+rVV10 can give a metal moments that are too large, or that the real one lacks, and can choose the wrong order."], "caution": "Some of these results are doubtful; see the notes after them.", "structure": {"cell": {"a": 6.901, "b": 3.676, "c": 9.511, "beta": 94.16}, "sites": [["Pu", "4i", 0.1437, 0, 0.1606], ["C", "4i", 0.4262, 0, 0.042], ["Cl", "4i", 0.1718, 0, 0.6528]], "relaxed_in": "r²SCAN+rVV10", "starting_structure": "a calculated one from the Alexandria database"}, "values": {"magnetic_order": "antiferromagnetic", "kind_of_order_is_decided_in_this_method": true, "net_moment_μB_per_formula_unit": 0.0, "site_moments_μB": {"Pu": [4.21, -4.21], "C": [0.04, -0.04]}, "with_spin_orbit": {"sizes_of_spin_moments_μB": {"Pu": 3.98}}, "without_it_on_the_same_k_points": {"sizes_of_spin_moments_μB": {"Pu": 4.21}}, "list_of_orders": [{"order": "spins opposed in all of the Pu–Pu pairs at 3.46 Å, none at 3.79 Å, none at 3.90 Å, none at 6.62 Å, all at 6.70 Å and all at 6.72 Å", "energy_meV_per_magnetic_atom": -98}, {"order": "spins opposed in all of the Pu–Pu pairs at 3.46 Å, none at 3.79 Å, none at 3.90 Å, half at 6.62 Å, all at 6.70 Å and none at 6.72 Å", "energy_meV_per_magnetic_atom": -96}, {"order": "spins opposed in all of the Pu–Pu pairs at 3.46 Å, none at 3.79 Å, all at 3.90 Å, half at 6.62 Å, none at 6.70 Å and none at 6.72 Å", "energy_meV_per_magnetic_atom": -95}, {"order": "the ground state's order (spins opposed in all of the Pu–Pu pairs at 3.46 Å, none at 3.79 Å, all at 3.90 Å, all at 6.62 Å, none at 6.70 Å and all at 6.72 Å)", "energy_meV_per_magnetic_atom": -95}, {"order": "parallel spins", "energy_meV_per_magnetic_atom": 0}]}, "ground_state": {"method": "r²SCAN+rVV10", "program": "dft", "energy_above_hull_meV_per_atom": 0}, "notes_on_the_results": {"notes": ["By their coarse meshes of k-points, the list's energies can be several meV off.", "Spins are opposed in all of the Pu–Pu pairs at 3.52 Å and in none at 3.68 Å. The spins form alternating (001) layers, 3.0 to 6.4 Å apart.", "This is the lowest state found from 12 collinear starts. The list's distances and energies, per Pu, are from rougher runs with fewer k-points, on the structure relaxed from parallel spins. With the two compared states relaxed and with the full k-points, this state lies 140 meV per Pu below parallel spins. The order that is lowest in the list has no final run to set against this one, so the pattern of the opposed spins is in doubt. The list leaves out further states, from −67 up."]}}